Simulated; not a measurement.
{"formula": "Ca3SnH2", "space_group": "Cmcm", "property": "refractive index and optical absorption", "method": {"name": "r²SCAN by independent particles, moved to HSE06's gap, without excitons, local fields, phonons or spin–orbit coupling", "program": "dft", "known_error": "In our tests on 54 crystals with direct gaps over 1.2 eV, it missed the refractive index measured below the gap by 3% on average, while Abbe numbers were about a quarter too high, and absorption near the edge was often only half the measured."}, "caution": "The crystal's structure or ground state is in some doubt; see the notes after the results.", "structure": {"cell": {"a": 8.852, "b": 11.364, "c": 5.233}, "sites": [["Ca", "4c", 0, 0.1094, 0.25], ["Ca", "8g", 0.2027, 0.3891, 0.25], ["Sn", "4c", 0, 0.6932, 0.25], ["H", "8e", 0.1516, 0, 0]], "relaxed_in": "r²SCAN", "starting_structure": "a measured one from the Crystallography Open Database"}, "values": {"refractive_index_at_long_wavelengths": 3.38, "electronic_permittivity": 11.4, "refractive_index_at_589_nm": 3.49, "refractive_index_at_589_nm_by_polarisation": {"along a": 3.81, "along b": 3.43, "along c": 3.21}, "birefringence_at_long_wavelengths": 0.243, "birefringence_at_589_nm": 0.599, "abbe_number": null, "onset_of_direct_absorption_at_1_per_μm_eV": 1.23, "onset_above_band_gap_eV": 0.67, "onset_of_direct_absorption_at_10_per_μm_eV": 1.57, "direct_absorption_at_589_nm_per_μm": 67, "efficiency_of_an_ideal_solar_cell_0.5_μm_thick_by_direct_absorption_percent": 10.2}, "ground_state": {"method": "r²SCAN", "program": "dft", "energy_above_hull_meV_per_atom": 0, "magnetic_order": "none"}, "notes_on_the_results": {"notes": ["Every transition is moved up by 0.16 eV, which makes the least direct gap 0.55 eV, as in HSE06. That is also its band gap.", "The transition across r²SCAN's least direct gap, at Γ, is forbidden or nearly so: its Kane energy 2|p|²/m is under 0.01 eV. The first transition at that point whose mean Kane energy is 1 eV or more lies 0.66 eV higher.", "Direct absorption that is under 1 per μm, but can still matter in a thick piece, begins at the least direct gap of 0.55 eV.", "Some polarisation reaches 1 per μm at 1.20 eV, and at 1.31 eV all of them do, a spread of 0.11 eV. By axis, it is first reached at 1.30 eV along a, 1.31 eV along b and 1.20 eV along c.", "Up to 8 eV, the mean ε₂, smoothed, has peaks of 24 at 2.0 eV and 14 at 2.8 eV.", "Light of 589 nm lies above the direct gap, so the index there is the real part of a complex one, which we haven't tested and which can change fast with the wavelength. The mean index doesn't rise from 656 nm to 486, where it is 5.44 and 2.97, so it has no Abbe number.", "Sunlight (AM1.5G) offers 64.7 mA/cm² above the band gap of 0.55 eV, of which a film 500 nm thick on a mirror, with no reflection at its front, absorbs 39.9. With only the radiative loss of a perfect absorber with that gap, a film's efficiency would be 10.2%.", "The onsets share the error of HSE06's gap. In our tests on 27 semiconductors to which it gave under 1 eV, HSE06 missed the measured gap by 0.2 eV on average.", "The remaining notes are on the crystal's structure and ground state.", "In r²SCAN, a gap as narrow as this crystal's is often half the real one, or less."]}, "run_times": {"this_property": ["HSE06 single point with band energies (12 atoms, 54 k-points, bands at 3 k-points): 25 s on 16 vCPUs (AMD EPYC).", "r²SCAN single point with independent-particle optics, 2 runs (12 atoms, 120 k-points): 19 s (1 k-point for the optics, 46 empty bands) and 6.5 min (80 empty bands) on 4 vCPUs (AMD EPYC).", "Together these used 34 vCPU-minutes."]}}